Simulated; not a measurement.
{"formula": "Cr(O2)F2", "space_group": "P-1", "property": "magnetic ordering temperature, exchange couplings and magnons", "method": {"name": "r²SCAN+rVV10 fit to collinear orders' energies, with a classical Monte Carlo", "program": "The DFT code and UppASD 6.0.2", "known_error": "On insulators in our tests, it came within a quarter of the measured ordering temperature for 8 of 17, and was mostly too high."}, "notes": ["These values belong to the calculated collinear order, which may well not be the real one, and another order would have others.", "The couplings are from the energies of collinear orders, with the relaxed crystal held. 30 runs were made, in cells of up to 20 atoms. The k-meshes have 64 to 160 points.", "The Curie–Weiss temperature is much rougher than an ordering temperature, and can have the wrong sign where couplings compete.", "With the same couplings, quantum spins S would have mean-field and Curie–Weiss temperatures (S + 1)/S times as large as these classical ones.", "For Cr, Mn, Fe and Ni, r²SCAN's couplings are about 1.2 to 2.2 times too strong (judging by Alaei et al., arXiv:2504.15764). Classical spins order too low, which partly hides that in the temperature.", "The remaining notes are on the crystal's structure and ground state.", "Without a U, the gap in r²SCAN+rVV10 of a compound with moments on an open d shell can be several times too narrow.", "r²SCAN+rVV10 can choose the wrong magnetic order, or give one to a crystal that really has none."], "caution": "Some of these results are doubtful; see the notes after them.", "structure": {"cell": {"a": 2.996, "b": 3.613, "c": 7.364, "alpha": 102.65, "beta": 90.9, "gamma": 114.25}, "sites": [["Cr", "1a", 0, 0, 0], ["O", "2i", 0.0399, 0.0993, 0.4414], ["F", "2i", 0.3216, 0.651, 0.8723]], "relaxed_in": "r²SCAN+rVV10", "starting_structure": "a calculated one from the Alexandria database"}, "values": {"neel_temperature_K": null}, "ground_state": {"method": "r²SCAN+rVV10", "program": "dft", "energy_above_hull_meV_per_atom": 545, "magnetic_order": "antiferromagnetic"}, "notes_on_the_results": {"notes": ["The fit is too poor for any of the figures below to be given as a value. Such a misfit comes from couplings of more than two spins, from orbitals that are filled differently in different orders, or from longer couplings than could be fitted.", "They are fitted to E = −Σ J e·e over pairs of unit vectors, so a positive J favours parallel spins. There are 8 couplings, out to 7.4 Å, which take in those of longer bonds. Of the couplings, 6 are too small to tell from none, and taken as none. The fit has no separate term for 2 bonds within that reach, the shortest at 7.23 Å, so their couplings are either missing or taken in by others. The model lacks a coupling between spins two steps apart along a row of neighbours, at 7.2 Å. The fit misses the energies by 200 meV per spin, where those energies span 1100 meV per spin. The spins are Cr 2.0 μB, as their shares of the net moment when all are parallel.", "The chief couplings in meV, each with the first atom's number of such neighbours: Cr–Cr −143.4 (2 at 5.99 Å), +398.4 (2 at 7.36 Å).", "All of one atom's couplings add up to: Cr +510 meV.", "Cooled in UppASD, the model ends in a spiral or canted state, 290 meV per spin below this order. That gain is 52.9% of the cooled state's energy. In that state the Cr–Cr pairs at 5.99 Å that are parallel in this order have a mean cosine of −1.00. The gain is under twice what the fit misses its own energies by, so it doesn't show which state is really lower.", "In a classical Monte Carlo (UppASD) the cooled state orders at 1640 K, against 4190 K in mean field. That state isn't the collinear order that was calculated. In one direction its order has next to no stiffness, since its layers or chains are hardly coupled or since couplings cancel, and a lone layer or chain of such spins never quite orders. So the Monte Carlo's figure is only an estimate: the temperature at which the order spreads across the finite sample that was simulated, or across one of its layers. Whether and where the real crystal orders would depend on its anisotropy and on quantum fluctuations, which are left out. The Curie–Weiss temperature is +1970 K for these classical spins.", "The remaining notes are on the crystal's structure and ground state.", "Another structure of this formula, a measured one (COD 4339750) in space group P2_1/c, lies 430 meV per atom below the crystal."]}, "run_times": {"this_property": ["r²SCAN+rVV10 single point, 30 runs (spin-polarised): from 7 s (10 atoms, 144 k-points) to 18 s (20 atoms, 72 k-points) on 16 vCPUs (AMD EPYC), summing to 5.9 min.", "UppASD, classical Heisenberg Monte Carlo temperature scan with the model's ground state (2 spins and 4 couplings per cell, supercells of some thousands of spins): 82 s on 16 vCPUs (AMD EPYC).", "Together these used 1.9 vCPU-hours."]}}